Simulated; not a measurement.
{"material": "amorphous SiO₂/largely crystalline HfO₂ with an oxide layer of 75% Sn and 25% C", "family": "dipole layers between amorphous silica and largely crystalline hafnia", "design": {"dopant": "C", "codopant": "Sn", "share": 75}, "added_cations_1e14_per_cm2": {"C": 1.81, "Sn": 5.44}, "method": "Learned potentials made this structure. NEP89 quenched the two films, and PET-MAD relaxed them, and then, with every mass set to 25 u, melted the middle of the stack at 5000 K, held it at 3200 K for 4.5 ps, cooled it to 1400 K in 9 ps and then to 100 K, and relaxed it. r²SCAN in our DFT code at 500 eV (PAW, Γ point, dipole correction) then relaxed it for up to 12 steps, towards 0.12 eV/Å. Atoms tagged 0 stayed where the potentials put them, and those tagged 2 moved as one body. The undoped stacks' and crystalline oxides' values were calculated beforehand in our DFT code, with the same PAW files. A threshold shift is the vacuum step of a blank, which is the same stack with a layer of HfO₂, less this stack's. Each film's order is measured by the strongest Bragg peak of its outermost 12 cations, which is 1 in a perfect crystal. With only that many atoms, even a glass has a sizeable peak by chance. They are mostly atoms that are held during the melt, so either film can be less ordered nearer the layer. A cell counts only if a chain of bonds to oxygen joins the silica to the hafnia. By our own rule, a bond is within 1.25 times the sum of two covalent radii, or 3.1 Å for Ag, Cd, Hg, Tl, Pb, Bi and Po. This test wasn't applied to the blank's cells, or to those of the check against measurements. In trials with C alone, no chain of bonds joined the silica to the hafnia in 12 of 16 cells. The shift of such a cell is that of two separate faces with the oxide between them, and not of a bonded gate stack. About half of the carbon was free CO₂.", "check_against_measurements": {"summary": "This method missed its check against measured shifts twice. At first, against the stack with no layer, only three of La, Al, Y, Mg and Sc had the right sign, where four were asked. The blank was brought in after that, and Ti, Ta, Sr and three lanthanides were tried, the last with Y standing in for them in the melt. Differences between layers were then 0.32 V off (root mean square), where 0.25 was allowed and predicting no change gives 0.44. Against the blank, ten of the 11 shifts were too negative, and two of the three measured as positive weren't reproduced. The most negative shift was about twice the largest reported for it, and for the four new elements with negative measured shifts, differences were no better than predicting none. So the check supports a large change's direction, and not its size. Most measured doses are unknown, and two values are inferred from abstracts. The other elements, and the gap, thickness and energy, are unchecked.", "properties": {"threshold shift": {"bar": "missed, with differences between layers 0.32 V off, where 0.25 was allowed and predicting no change gives 0.44, and two of three measured positive shifts not reproduced", "least_change_taken_as_resolved": "0.75 V"}}}, "limits": "There is no silicon channel, gate metal or fixed charge, and the layer was put at the interface by hand. The potentials have no explicit long-range electrostatics. PET-MAD's energies favour large dipoles more than r²SCAN's do, so it probably exaggerates differences between layers. The slab's free faces can set its gap. The melt's height is fixed by an assumed volume for each oxide, which the added thickness mostly repeats.", "zero_of_the_shifts": "The blank only adds HfO₂ to HfO₂, which should shift nothing, yet its vacuum step lies 0.26 ± 0.05 V from that of the stack with no layer, for an unknown cause. So the zero of these shifts is unsure by about that much, and those from the blank were mostly more negative than the measured ones.", "cells": 102, "threshold_shift_V": {"mean": -0.004, "standard_error": 0.085}, "added_thickness_angstrom": {"mean": 2.982, "standard_error": 0.029}, "slab_gap_r2SCAN_plus_HSE06_opening_eV": {"mean": 3.715, "standard_error": 0.057}, "energy_per_cation_from_crystalline_oxide_eV": {"mean": 0.624, "standard_error": 0.039}, "single_cells_shifts_V": [2.1, -0.91, -0.59, -0.38, 0.59, 0.74, 0.1, -0.86, 0.69, -0.56, 0.12, 0.45, -3.63, -0.05, -0.28, -1.92, 0.46, -0.89, 0.33, 1.37, 0.71, -1.32, -0.11, 0.1, 0.72, 0.15, -1.46, 0.04, -0.07, -1.23, -0.81, -0.1, 0.54, 0.62, -0.62, -1.21, -0.56, 0.8, 1.78, 0.77, 0.55, -0.44, -1.06, 0.82, 0.29, 0.52, -0.51, 0.67, -0.3, -1.48, -0.53, 0.13, 0.31, 0.27, 0.78, -0.04, 0.63, 1.08, 0.29, 0.65, -0.25, -0.59, 0.88, 0.93, 0.22, -0.37, 0.32, -1.09, 0.17, 0.95, -0.43, 0.18, 0.78, -0.94, 0.81, 0.52, -0.65, 1.16, -0.94, 0.89, 0.7, 0.33, 0.57, -0.73, 0.61, 0.17, -0.25, 0.04, -0.52, -0.91, 0.4, -1.28, -0.41, 0.14, 0.15, 1.3, 0.89, 0.22, -1.68, -0.97, 0.88, -0.86], "report": "Means over 102 cells, each ± its standard error. Learned potentials melted, quenched and relaxed them, and r²SCAN relaxed their middles further.\nLeft out: 10 because the gap was under 0.2 eV; 9 because an atom of the melt reached an outer face; 7 because no chain of bonds joined the silica to the hafnia.\nThreshold shift from the blank: −0.00 ± 0.09 V. Single cells scatter by 0.86 V, with quartiles of −0.56, +0.15 and +0.63 V.\nThat is a dipole of −0.00 ± 0.03 D for each added cation, counted positive where the hafnia's side is positive.\nFrom the stack with no layer, the shift would be +0.26 ± 0.09 V. The check against measurements didn't settle which zero is better.\nFormal ionic charges on the same atoms, with no electronic screening, would give +0.38 ± 0.53 V from the blank.\nIn 3 of the cells, HSE06 at fixed atoms moves the shift by −0.04 ± 0.03 V. That isn't included.\nNo measured shift was compared for C.\nNo measured shift was compared for Sn.\nC: effective coordination number 2.5, with C–O bonds of 1.23 Å. Of its oxygens, 6% also bind Si and 31% Hf. Its depths have a standard deviation of 1.4 Å.\nSn: effective coordination number 4.8, with Sn–O bonds of 2.02 Å. Of its oxygens, 31% also bind Si and 56% Hf. Its depths have a standard deviation of 2.0 Å.\nAgainst the stack with no layer, Si–O–Si bridges change by −0.5 ± 0.2 a cell, and oxygens on just one Si by +1.1 ± 0.5. Against the blank, whose HfO₂ itself opens about two bridges, they change by +1.5 ± 0.2 and −3.0 ± 0.5.\nCells with an O–O bond: 2.\nIn 10 of the 102 cells in the mean, cutting 3 bonds or fewer would part the two films. The other 92 have a mean shift of +0.01 ± 0.08 V.\nThe outermost cations' strongest Bragg peak has a median of 1.00 in the hafnia and 0.58 in the silica.\nThickness added to the stack with no layer: +2.98 ± 0.03 Å. The melt was held 3.02 Å taller, by an assumed 41.6 Å³ for each added cation with its oxygen, so this thickness mostly repeats an input.\nGap of the whole slab: 3.71 ± 0.06 eV, against 5.10 in the blank. It is r²SCAN's mean of 2.65 eV, plus the 1.06 eV that HSE06 adds in 3 of the cells.\nIn r²SCAN the highest filled state lies 94% on O, with 24% in the two unmelted outer layers. In r²SCAN the lowest empty state lies 57% on O, 34% on Sn, with 2% in the two unmelted outer layers. A state's shares are as our DFT code divides it among the atoms, and another division would give other shares.\nEnergy to take in a cation from CO₂ (space group 205, relaxed in r²SCAN in VASP) and SnO₂ (space group 136, relaxed in r²SCAN in VASP): +0.62 ± 0.04 eV. It includes what the fast quench leaves in the glass.\nIn trials with C alone, no chain of bonds joined the silica to the hafnia in 12 of 16 cells. The shift of such a cell is that of two separate faces with the oxide between them, and not of a bonded gate stack. About half of the carbon was free CO₂.\nr²SCAN's root mean square force on the melted atoms was 0.24 eV/Å before it relaxed them. The largest force left in a cell has a median of 0.16 eV/Å, and is at most 2.72.", "run_times": ["melt and quench of 2 cells with the learned potential PET-MAD, 64 runs (168 atoms): 2,251 to 5,944 s each on 4 vCPUs (AMD EPYC, Intel Xeon).", "r²SCAN relaxation in our DFT code, 119 runs (168 atoms): 182 to 920 s each on 16 vCPUs (AMD EPYC, Intel Xeon).", "HSE06 single point in our DFT code, 3 runs (168 atoms): 528 to 679 s each on 16 vCPUs (AMD EPYC, Intel Xeon)."]}